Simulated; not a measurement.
{"formula": "C10H10CuN2O4", "space_group": "P-1", "property": "band gap", "method": {"name": "HSE06, without phonons or spin–orbit coupling", "program": "dft", "known_error": "In our tests on nine magnetic oxides of copper, HSE06's gap was always wider than the measured one, by 1.4 eV on average."}, "notes": ["Excitations within a partly filled d shell can absorb light far below this gap.", "Coordinates of k are in the reciprocal axes of the conventional cell.", "The remaining notes are on the crystal's structure and ground state.", "r²SCAN binds monovalent Cu in oxides too weakly against divalent Cu and the metal, by about 0.1 eV for each Cu atom in our test against measurement. So it makes Cu₂O unstable against CuO and Cu, though the real one is stable.", "r²SCAN+rVV10 can choose the wrong magnetic order, or give one to a crystal that really has none."], "values": {"band_gap_eV": 3.87, "gap_type": "indirect", "valence_top_at": "Γ", "conduction_bottom_at": "zone-boundary point k = (0.5, 0.5, −0.5)", "least_direct_gap_eV": 3.92, "least_direct_gap_at": "zone-boundary point k = (0, 0.5, −0.5)", "sizes_of_the_largest_moments_within_atomic_spheres_μB": {"Cu": 0.75}}, "structure": {"cell": {"a": 7.53, "b": 8.124, "c": 9.606, "alpha": 98.5, "beta": 111.82, "gamma": 92.07}, "sites": [["N", "2i", 0.1221, 0.1378, 0.2233], ["N", "2i", 0.2711, 0.4966, 0.8495], ["H", "2i", 0.0979, 0.7065, 0.0969], ["H", "2i", 0.1097, 0.4735, 0.3558], ["H", "2i", 0.163, 0.8667, 0.9128], ["H", "2i", 0.2653, 0.5062, 0.5484], ["H", "2i", 0.3437, 0.576, 0.4094], ["H", "2i", 0.4123, 0.1556, 0.3508], ["H", "2i", 0.3669, 0.8522, 0.2484], ["H", "2i", 0.4401, 0.8204, 0.0888], ["H", "2i", 0.4612, 0.6656, 0.2053], ["H", "2i", 0.5051, 0.3157, 0.1798], ["Cu", "2i", 0.0363, 0.0404, 0.3909], ["C", "2i", 0.018, 0.8236, 0.8978], ["C", "2i", 0.0172, 0.266, 1.0019], ["C", "2i", 0.142, 0.7243, 0.4649], ["C", "2i", 0.2078, 0.3173, 0.0296], ["C", "2i", 0.2234, 0.5601, 0.4449], ["C", "2i", 0.2457, 0.4141, 0.9298], ["C", "2i", 0.3047, 0.1874, 0.2492], ["C", "2i", 0.3303, 0.1258, 0.6904], ["C", "2i", 0.3559, 0.2768, 0.1554], ["C", "2i", 0.4709, 0.7997, 0.2045], ["O", "2i", 0.0822, 0.754, 0.5716], ["O", "2i", 0.1366, 0.8207, 0.3712], ["O", "2i", 0.2232, 0.0616, 0.7472], ["O", "2i", 0.2854, 0.1336, 0.5514]], "relaxed_in": "r²SCAN+rVV10", "starting_structure": "a measured one from the Crystallography Open Database"}, "ground_state": {"method": "r²SCAN+rVV10", "program": "dft", "energy_above_hull_meV_per_atom": 233, "band_gap_eV": 1.52, "magnetic_order": "antiferromagnetic"}, "notes_on_the_results": {"notes": ["The remaining notes are on the crystal's structure and ground state.", "Its volume ends 8% smaller than in the measured structure from which it began. The calculation leaves out thermal and zero-point expansion."]}, "run_times": {"this_property": ["HSE06 single point with band energies (54 atoms, 18 k-points, bands at 6 k-points, spin-polarised): 72 s on 32 vCPUs (AMD EPYC)."]}}